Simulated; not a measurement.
{"formula": "Na3VB6O13", "space_group": "P2_12_12_1", "property": "the gap in a hybrid whose exact exchange follows the crystal's screening at every distance", "method": {"name": "a range-separated dielectric-dependent hybrid, starting from the crystal as relaxed in r²SCAN", "program": "dft", "run_in": "DD-RSH-CAM", "in_general": "DD-RSH-CAM (Chen et al., 2018, Phys. Rev. Materials 2, 073803) has full exact exchange at short range, and at long range a share 1/ε∞, by r²SCAN. Elements beyond Ni bring spin–orbit coupling, except beside some lanthanides. Zero-point motion is omitted. On 37 semiconductors without O or Cu, at measured cells, its mean error was 0.16 eV, and plain HSE06's 0.22. Many oxides' gaps are 0.5 to 1 eV too wide. The DFT code gives the permittivity, the screening and the levels. Our own scripts fit the range, and find the band edges, taking levels between the k-mesh's points from a like hybrid of shorter range.", "caveats": ["Where a band edge is made of d levels whose shell isn't full, DD-RSH-CAM's gap can be far too wide: by 1 to 3 eV in the monoxides from MnO to NiO (Liu et al., 2020, J. Phys.: Condens. Matter 32, 015502). In our tests it is 0.7 eV too wide in TiO₂, whose shell is empty, and in LiCoO₂, whose cobalt has no moment, it is 6.5 eV where HSE06 gives 4.2."]}, "notes": ["The DFT code calculated the crystal as relaxed in r²SCAN, with no atom moved, and made its orbitals self-consistent in the dielectric-dependent hybrid DD-RSH-CAM. Here its share of exact exchange falls from 100% at short range to 38.0% at long range, and the rest is PBE's. The share is half way down when two electrons are 0.35 Å apart.", "Where a band edge is made of d levels whose shell isn't full, DD-RSH-CAM's gap can be far too wide: by 1 to 3 eV in the monoxides from MnO to NiO (Liu et al., 2020, J. Phys.: Condens. Matter 32, 015502). In our tests it is 0.7 eV too wide in TiO₂, whose shell is empty, and in LiCoO₂, whose cobalt has no moment, it is 6.5 eV where HSE06 gives 4.2."], "values": {"band_gap_by_DD-RSH-CAM_in_eV": 8.07, "excess_of_the_least_direct_gap_over_the_band_gap_by_DD-RSH-CAM_in_eV": 0, "electronic_permittivity_by_r²SCAN": 2.63, "inverse_range_of_the_screening_in_Å⁻¹": 1.38}, "structure": {"cell": {"a": 7.657, "b": 10.181, "c": 12.463}, "sites": [["Na", "4a", 0.1306, 0.0046, 0.0196], ["Na", "4a", 0.2326, 0.291, 0.2638], ["Na", "4a", 0.243, 0.7261, 0.2621], ["V", "4a", 0.0502, 0.989, 0.7466], ["B", "4a", 0.0327, 0.6299, 0.0778], ["B", "4a", 0.033, 0.3707, 0.0767], ["B", "4a", 0.094, 0.0014, 0.2741], ["B", "4a", 0.1972, 0.2739, 0.5056], ["B", "4a", 0.1997, 0.7261, 0.5047], ["B", "4a", 0.2258, 0.5015, 0.9424], ["O", "4a", 0.0259, 0.8439, 0.8027], ["O", "4a", 0.0293, 0.1174, 0.3111], ["O", "4a", 0.0436, 0.0992, 0.8432], ["O", "4a", 0.0353, 0.8846, 0.3138], ["O", "4a", 0.1066, 0.8395, 0.497], ["O", "4a", 0.1117, 0.5003, 0.0414], ["O", "4a", 0.1138, 0.1574, 0.4916], ["O", "4a", 0.122, 0.5169, 0.8442], ["O", "4a", 0.1561, 0.3856, 0.4484], ["O", "4a", 0.1663, 0.7285, 0.0761], ["O", "4a", 0.1696, 0.2737, 0.0794], ["O", "4a", 0.1746, 0.6207, 0.4372], ["O", "4a", 0.2243, 0.0013, 0.1978]], "relaxed_in": "r²SCAN", "starting_structure": "a measured one from the Crystallography Open Database"}, "notes_on_the_results": {"notes": ["The share at long range is the inverse of the electronic permittivity, which by perturbation theory in r²SCAN is 2.63, the mean of the principal values 2.58, 2.63 and 2.68.", "The inverse range, μ = 1.38 Å⁻¹, is fitted to the screening, as calculated at 2200 wavevectors in the random-phase approximation on r²SCAN's bands.", "Band gap in DD-RSH-CAM, without spin–orbit coupling: 8.07 eV, direct, at Γ."]}, "run_times": {"this_calculation": ["r²SCAN DFPT permittivity and Born charges with their ground state (92 atoms, 12 k-points, further k-points of its own for the field's response): 92 s on 16 vCPUs (Intel Xeon).", "RPA@r²SCAN dielectric matrix at one q-point with its ground state (92 atoms, 1 k-point, 4,053 empty bands, 100 eV screening cutoff): 7.3 min on 16 vCPUs (Intel Xeon).", "DD-RSH-CAM single point (92 atoms, 8 k-points): 6.8 min on 32 vCPUs (AMD EPYC).", "DD-RSH-CAM's screened stand-in single point with band energies (92 atoms, 8 k-points, bands at 4 k-points): 7.8 min on 32 vCPUs (AMD EPYC).", "Together these used 10 vCPU-hours."]}}